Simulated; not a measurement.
{"formula": "Sr2MnCmO6", "space_group": "P2_1/c", "property": "relaxed structure and formation energy", "method": {"name": "r²SCAN+U (U = 1.7 eV on Mn)", "program": "dft", "known_error": "On oxides and halides with a U in our tests, it missed measured formation enthalpies by 0.03 eV per atom and volumes by 1% on average."}, "notes": ["DFT took every step of the relaxation. No distortion of lower symmetry was looked for, except any that an order of spins or orbitals brings, so the crystal may be unstable against one.", "The values with spin–orbit coupling rest on a further run, with no atom moved and the spins started along c. All the others leave it out. With Pa to Cm we haven't tested the coupling's effect on the formation energy against measurement, and it can differ much between functionals and between programs.", "The hull is built from a list of measured and predicted phases of these elements, in the same method. Most of those were relaxed by a learned potential and then loosely by DFT, which in a few left the potential's cell as it was.", "The energies of the metals with a U, and of O₂, F₂ and Cl₂, each have a shift that is fitted to measured formation enthalpies.", "The density takes Cm's mass number as 247.", "The states at the Fermi level are averaged over about 0.1 eV.", "A label such as O1 counts that element's sites, in the structure's order.", "Through its 9 O, Sr shares faces with 1 Mn and 1 Cm, edges with 6 Sr, 3 Mn and 3 Cm, and corners with 6 Sr. Through its 6 O, Mn shares faces with 2 Sr, edges with 6 Sr, and corners with 6 Cm. Through its 6 O, Cm shares faces with 2 Sr, edges with 6 Sr, and corners with 6 Mn.", "Nearly all the compounds of Cm from which the hull is built are copies of like elements' compounds, so a missing competing phase is likelier than usual.", "Curium has no stable isotope, so this crystal is radioactive.", "r²SCAN+U can choose the wrong magnetic order, or give one to a crystal that really has none."], "caution": "Some of these results are doubtful; see the notes after them.", "structure": {"cell": {"a": 5.767, "b": 5.731, "c": 9.876, "beta": 125.17}, "sites": [["Sr", "4e", 0.2419, 0.0222, 0.7478], ["Mn", "2a", 0, 0, 0], ["Cm", "2d", 0.5, 0, 0.5], ["O", "4e", 0.1726, 0.2399, 0.4659], ["O", "4e", 0.2229, 0.7096, 0.4657], ["O", "4e", 0.2987, 0.0102, 0.2341]], "relaxed_in": "r²SCAN+U (U = 1.7 eV on Mn)", "before_relaxation": {"source": "a guess, made by putting other elements into another crystal's structure, with its cell estimated from like compounds, by learned potentials and a fit to DFT's volumes", "space_group": "P2_1/c", "cell": {"a": 5.723, "b": 5.724, "c": 9.868, "beta": 125.03}, "sites": [["Sr", "4e", 0.2424, 0.0235, 0.7486], ["Mn", "2a", 0, 0, 0], ["Cm", "2d", 0.5, 0, 0.5], ["O", "4e", 0.1689, 0.2402, 0.467], ["O", "4e", 0.2236, 0.7057, 0.4671], ["O", "4e", 0.2928, 0.01, 0.2309]]}}, "values": {"formation_energy_eV_per_atom": -2.802, "energy_above_hull_meV_per_atom": 54, "band_gap_eV": 0.0, "states_at_fermi_level_per_eV_per_atom": 0.31, "unenhanced_sommerfeld_coefficient_mJ_per_K2_per_mol_of_atoms": 0.73, "density_g_per_cm3": 7.14, "volume_Å3_per_atom": 13.34, "magnetic_order": "ferromagnetic", "kind_of_order_is_decided_in_this_method": true, "net_moment_μB_per_formula_unit": 9.0, "formation_energy_with_spin_orbit_eV_per_atom": -2.83, "band_gap_with_spin_orbit_eV": 0.0, "states_at_fermi_level_with_spin_orbit_per_eV_per_atom": 0.34, "dimensions_of_bonding": 3, "is_polar": false, "nearest_neighbours_Å": {"Mn–O": 1.93, "Cm–O": 2.18, "Sr–O": 2.56}, "neighbours": {"Sr": "9 O at 2.56 to 3.08 Å [3 more O at 3.23 to 3.32 Å]", "Mn": "6 O at 1.93 Å [MnO₆ octahedron]", "Cm": "6 O (2 at 2.18, 2 at 2.19 and 2 at 2.20 Å) [CmO₆ octahedron]", "O1": "1 Mn at 1.93 Å, 1 Cm at 2.20 Å and 3 Sr (1 at 2.57, 1 at 2.77 and 1 at 2.86 Å)", "O2": "1 Mn at 1.93 Å, 1 Cm at 2.19 Å and 3 Sr (1 at 2.58, 1 at 2.74 and 1 at 2.94 Å)", "O3": "1 Mn at 1.93 Å, 1 Cm at 2.18 Å and 3 Sr (1 at 2.56, 1 at 2.71 and 1 at 3.08 Å)"}, "shortest_distances_of_other_pairs_Å": {"Sr–Mn": 3.39, "Sr–Cm": 3.41}, "lowest_mixture_of_other_formulas": [{"formula": "Sr7Mn4O15", "space_group": "P2_1/c", "share_of_atoms": 0.65, "formation_energy_eV_per_atom": -2.709, "structure_is_from": "the Materials Project"}, {"formula": "CmO2", "space_group": "Fm-3m", "share_of_atoms": 0.225, "formation_energy_eV_per_atom": -3.125}, {"formula": "SrCmO3", "space_group": "Pnma", "share_of_atoms": 0.125, "formation_energy_eV_per_atom": -3.138, "structure_is_by_analogy": true}], "energy_above_that_mixture_meV_per_atom": 54}, "notes_on_the_results": {"notes": ["The formation energy is relative to fcc Sr (ferromagnetic in r²SCAN, unlike the real metal; the moments lower that metal by about 8 meV per Sr atom), Mn's fitted energy, antiferromagnetic distorted double hcp Cm and O₂'s fitted energy.", "Another structure of this formula, one built by analogy with a form of Sr₂SmMnO₆, in space group Fm-3m, lies 21 meV per atom above the crystal.", "The relaxed crystal is itself among the listed phases, one built by analogy with a form of Sr₂CeMnO₆.", "Occupations of the d shells' natural orbitals, out of 1 for each spin, with U = 1.7 eV on Mn: Mn, majority 0.99 × 3, 0.55 × 2 and minority 0.29 × 2, 0.11 × 3.", "The electrons with a U may settle in several states, and this is the lowest that a search found in this cell.", "The crystal comes out as a metal with its U, which suits insulators: a U favours moments, and an order of charges or orbitals that would open a gap can be missed."]}, "run_times": {"relaxation_and_ground_state": ["r²SCAN+U single point, 12 runs (20 atoms, spin-polarised): from 22 s (24 k-points, light settings) to 77 s (36 k-points) on 4 vCPUs (Intel Xeon), summing to 9.8 min.", "r²SCAN+U single point, 22 runs (spin-polarised): from 18 s (20 atoms, 72 k-points, light settings) to 14 min (20 atoms, 336 k-points) on 16 vCPUs, summing to 40 min.", "r²SCAN+U search for the lowest filling of the orbitals, 2 runs (20 atoms, spin-polarised, light settings): 22 s (8 k-points) and 89 s (12 k-points) on 4 vCPUs (Intel Xeon).", "r²SCAN+U relaxation, 12 runs (spin-polarised): from 2.9 min (20 atoms, 150 k-points, 6 steps) to 37 min (40 atoms, 80 k-points, 15 steps) on 16 vCPUs (Intel Xeon), summing to 2.9 h.", "r²SCAN+U single point with band energies, 2 runs (20 atoms, 336 k-points, spin-polarised): 2.3 min (bands at 30 k-points) and 3.1 min (bands at 226 k-points) on 16 vCPUs (Intel Xeon).", "r²SCAN+U single point with density of states (20 atoms, 64 k-points, 512-point k-mesh for the density of states, spin-polarised): 82 s on 16 vCPUs (Intel Xeon).", "r²SCAN+U+SOC single point with density of states (20 atoms, 64 k-points, 512-point k-mesh for the density of states): 10 min on 16 vCPUs (Intel Xeon).", "Together these used 62 vCPU-hours."]}}